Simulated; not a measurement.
{"formula": "Pd7AlP2Te2", "space_group": "I4/mmm", "property": "Bader charges", "method": {"name": "r²SCAN, with Bader's analysis of the density", "program": "our DFT code", "known_error": "In our tests on over 100 crystals, our DFT code's and VASP's mean charges of an element differed by 0.01 e in the median, and by about 0.3 e at most, in perchlorates, where our DFT code's match a calculation with all the electrons."}, "notes": ["Sites are numbered by element in the order of the structure's list, and are given only where an element's atoms differ by 0.05 e or more.", "A Bader charge is not an oxidation state: in a salt it's usually smaller, and in an alloy it also counts how the atoms share the space.", "Our own script averages the atoms' charges, and gives any maximum of the density on a bond between two like atoms of a non-metal or metalloid to those atoms.", "Electrons between the atoms, as in an electride, count as an atom's unless the density has a maximum there.", "The values leave out spin–orbit coupling."], "values": {"mean_charges_e": {"Pd": -0.29, "Al": 1.66, "P": 0.07, "Te": 0.12}, "charges_of_unlike_sites_e": {"Pd1": -0.63, "Pd2": -0.11, "Pd3": -0.3}, "mean_basin_volumes_Å3": {"Pd": 17.5, "Al": 7.8, "P": 16.6, "Te": 25.9}}, "structure": {"cell": {"a": 3.905, "c": 28.307}, "sites": [["Pd", "2a", 0, 0, 0], ["Pd", "4e", 0, 0, 0.1969], ["Pd", "8g", 0, 0.5, 0.0696], ["Al", "2b", 0, 0, 0.5], ["P", "4e", 0, 0, 0.1153], ["Te", "4e", 0, 0, 0.2934]], "relaxed_in": "r²SCAN", "starting_structure": "a calculated one from the Alexandria database"}, "ground_state": {"method": "r²SCAN", "program": "our DFT code", "energy_above_hull_meV_per_atom": 52, "magnetic_order": "none"}, "run_times": {"this_property": ["Our DFT code, r²SCAN single point with Bader charges (12 atoms, 400 k-points): 51 s on 4 vCPUs (Intel Xeon)."]}}